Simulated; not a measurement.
{"property": "core-level binding energies and their shifts (XPS)", "surface": "bare Rh(111)", "species": "H2S (hydrogen sulfide), adsorbed whole. Its S is bonded to 2 Rh of the surface.", "structure_from": "r²SCAN+rVV10 in our DFT code relaxed it, after a search with a learned potential. It's the lowest structure found in which the adsorbate stays whole, but the search also met a lower product of a reaction. In that functional it lies at -1.20 eV from the clean slab and the free adsorbate.", "series": ["Core levels after adsorption of the hydrides of Si, P, S and Cl on bare Rh(111), changing the element", "Core levels after adsorption of the hydrides of group 16 on bare Rh(111), changing the element", "Core levels after adsorption of H2S and the thiols, RSH, on bare Rh(111), changing the group R", "Core levels after adsorption of H2S on the close-packed faces of bare metals, changing the metal"], "slab": "The slab was cut from the bulk crystal, with 4 atomic layers. The lowest 2 are held at the bulk's places. Here its cell has 64 Rh, S and 2 H in all, on 0.99 nm², which makes 1.01 of the added species per nm².", "definition": "A binding energy is the energy that takes one electron out of that atom's core shell, with the other electrons relaxed and the nuclei held, as in the main line of an X-ray photoelectron spectrum (XPS). It counts from the Fermi level. For a shift from a gas, the clean face's work function is added. A shift is this line less the other, so that a positive one is a higher binding energy. Its initial-state part is the change in the depth of the shell's Kohn–Sham level without a hole, and its final-state part is the rest, which is negative where the hole is better screened. Satellites, multiplets and vibrations are left out.", "method": "Plane-wave PAW DFT in VASP 6.6.1, in r²SCAN, RPBE and PBEsol, all on that one structure, with a cutoff of 450 eV, real-space projectors, Gaussian smearing of 0.15 eV, a Γ-centred 3×3 mesh, and the Coulomb kernel cut off across the vacuum. The PAW files are Rh, S_GW and H. Each energy is the difference of two self-consistent total energies, with and without the hole (ΔSCF). The hole is spherical and has no spin, and the rest of the core is frozen. The runs have no spin. The electron goes to the Fermi level. Our own classical correction, for a charge and its mirror image with the calculated dipole, takes out the repulsion of the hole's periodic images. Charges are Bader's, from critic2, and count the hole's own. They're only a rough guide to a shift, since a hole makes its atom's basin swell, and the border between two atoms of one element moves easily. So a species' gain of Bader electrons overstates what the hole draws from the slab, most of all where its atom is bonded to the surface. A bond here is a distance within about 0.4 Å of the sum of two covalent radii.", "scale": "The calculation gives only differences, so each functional is made to match one measured line of each element, which no shift depends on: S 2p3/2 at 170.2 eV in H2S gas (as given by Jolly, 1980); Rh 3d5/2 at 307.2 eV from the Fermi level in rhodium (as given by the X-Ray Data Booklet).", "known_errors": "Our lab check was on faces of metals, clean and with atoms or small molecules. r²SCAN missed 19 measured shifts of the substrate's own top atoms by 0.07 eV on average, or 20% of their mean size (RPBE by 0.06 eV and PBEsol by 0.06 eV), and by 0.1 at most, and had the right sign in 15 of the 15 of 0.2 eV or more. It missed 34 binding energies by 0.20 eV on average, or 0.05% (RPBE by 0.26 eV and PBEsol by 0.27 eV), and by 0.7 at most. In a change of those from one species or surface to another it missed by 0.29 eV, or 23% of the changes' mean size. That met our own marks. On the molecules by which we chose the PAW files, r²SCAN's shifts differed on average from those of all-electron PySCF, whose whole core relaxes, by 0.29 eV for S (6%; 6 molecules; 0.05 eV in the final-state part alone). No all-electron calculation has tested the frozen core of Rh. In tests on Al, Cu or Ru, a line moved by 0.02 eV on average and 0.07 at most with the holes twice as far apart, at the same coverage (6 holes, in PBEsol); by 0.01 eV on average and 0.02 at most with a finer k-mesh (6 holes, in PBEsol); by 0.04 eV on average and 0.14 at most with a cutoff of 600 eV and exact projectors (6 holes, in r²SCAN). At the top of a tall species the holes' distance moved one by 0.11 eV. No thicker slab of a metal was tested. No shift of a surface species from a free molecule was checked against measurements, and such a one also has the error of the face's vacuum level. The lines are for this coverage, and include the field of the species in the other cells. In three PBEsol tests outside metals, a quarter of the coverage moved a line by 0.14 to 0.37 eV, or 14 to 27% of the species' change to the vacuum level. A line also depends on its structure: bonds 0.02 Å shorter moved one molecule's Hf 4f by 0.22 eV.", "substrate": {"about": "Its own lines are of a hole in a supercell of 64 atoms of the bulk crystal, at the slab's calculated lattice. The scales' crystals have lattices of their own, so even a pure metal's line can differ a little from the one that sets its scale.", "binding_energy_eV": {"Rh 3d5/2": {"r²SCAN": 307.22, "RPBE": 307.22, "PBEsol": 307.22}}, "clean_face's_work_function_eV": {"r²SCAN": 5.14, "RPBE": 4.97, "PBEsol": 5.29}, "work_function_with_the_species_in_r²SCAN_eV": 4.38}, "lines": [{"line": "S 2p3/2", "atom": "S1", "which_is": "S in H2S, bonded to 2 H, and to 2 Rh of the surface", "atoms_like_it_with_itself": 1, "bond_lengths_ang": {"H": [1.36, 1.36], "surface Rh": [2.25, 2.25]}, "height_over_the_clean_face's_outermost_heavy_atom_ang": 1.9, "binding_energy_eV": {"r²SCAN": 164.22, "RPBE": 164.15, "PBEsol": 164.13}, "shifts": [{"from": "free H2S's S bonded to 2 H", "eV": {"r²SCAN": -0.84, "RPBE": -1.08, "PBEsol": -0.78}, "initial-state_part_in_r²SCAN_eV": 3.12, "final-state_part_in_r²SCAN_eV": -3.96}], "in_r²SCAN": {"bader_charge_without_and_with_the_hole_e": [0.08, -0.22], "species'_gain_of_bader_electrons_with_the_hole": 0.84, "correction_for_the_hole's_images_already_included_eV": 0.0}}, {"line": "Rh 3d5/2", "atom": "Rh2", "which_is": "surface Rh bonded to 9 Rh, and to S of the species", "atoms_like_it_with_itself": 2, "bond_lengths_ang": {"Rh": "2.65 to 2.77", "species S": [2.25]}, "height_over_the_clean_face's_outermost_heavy_atom_ang": 0.1, "binding_energy_eV": {"r²SCAN": 307.07, "RPBE": 307.05, "PBEsol": 307.04}, "shifts": [{"from": "the substrate's own line", "eV": {"r²SCAN": -0.15, "RPBE": -0.17, "PBEsol": -0.18}, "initial-state_part_in_r²SCAN_eV": -0.3, "final-state_part_in_r²SCAN_eV": 0.15}], "in_r²SCAN": {"bader_charge_without_and_with_the_hole_e": [-0.01, -0.11], "correction_for_the_hole's_images_already_included_eV": 0.0}}], "agreement_of_the_functionals": {"shifts_whose_sign_they_agree_on": 2, "shifts_whose_sign_they_disagree_on": 0, "their_mean_span": "0.16 eV, or 33% of the shifts' mean size"}, "clean_face's_top_atoms'_binding_energies_in_r²SCAN_eV": ["Rh bonded to 9 Rh, 0.0 Å deep: 306.79", "Rh bonded to 12 Rh, 2.2 Å deep: 307.41"], "structure": {"about": "In Å, with z along the outward normal. The atoms with lines are numbered, and the rest of the species and the slab's nearest atoms follow.", "cell_ang": [[10.714, 0.0, 0.0], [-5.357, 9.279, 0.0], [0.0, 0.0, 20.0]], "atoms": ["S1 0.00 0.00 0.00", "Rh2 -1.38 0.04 -1.77", "H 0.01 1.00 0.92", "H 0.00 -0.99 0.93", "Rh 1.38 0.04 -1.77", "Rh -4.03 0.02 -1.87", "Rh -2.66 0.79 -4.00", "Rh -2.69 2.37 -1.88", "Rh -2.69 -2.31 -1.88", "Rh -1.33 -1.52 -4.02", "Rh 0.00 2.40 -1.88", "Rh 0.00 0.79 -4.02", "Rh 0.00 -2.34 -1.89"]}, "run_times": ["the ground state of a slab in VASP, in PBEsol and then RPBE and then r²SCAN (67 atoms): 2,264 s on 16 vCPUs (AMD EPYC).", "a core hole of a slab in VASP, in PBEsol and then RPBE and then r²SCAN, 2 runs (67 atoms): 2,957 to 3,173 s each on 16 vCPUs (AMD EPYC, Intel Xeon)."]}